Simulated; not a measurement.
{"molecule": "TiF4(CO)", "what": "The cross section and rate for the ionisation of carbonyltetrafluorotitanium by electrons, with its polarisability, in the gas", "formula": "CF4OTi", "ligands": {"CO": "carbonyl"}, "about": "Each species is calculated as one molecule in vacuum, in its lowest form found. Molecules are chosen to fill series, and some have never been made.", "series": ["The ions of MF4(CO), in the gas", "The ions of TiF4L (L neutral), in the gas"], "method": {"structure": "The lowest form found of the neutral, a singlet, from starts that the learned potential OrbMol-v2 proposed. It was relaxed in ωB97X-D3(BJ), in PySCF.", "cross_section": "The binary-encounter-Bethe (BEB) model of Kim and Rudd (Phys. Rev. A 50, 3954), a formula with no fitted constant, on the binding and kinetic energies of Hartree–Fock orbitals from PySCF 2.15.1. Those are in def2-TZVP. The level with the largest share (92%) of the orbital that ωB97X-D3(BJ)'s ion lacks is moved to ωB97M-V's vertical ionisation energy, as is any that lies above that, and the others keep Hartree–Fock's energies, which are often too deep. The rates depend strongly on those levels, so they're rougher than the peak. It's the total over all the ions that a collision gives, but leaves out excitation followed by autoionisation. Orbitals of like energies are listed together. Atoms beyond Ne have that basis uncontracted, and SBKJC core potentials, after Huo and Kim (Chem. Phys. Lett. 319, 576). Ionisation from those cores is left out.", "on_G₀W₀'s_levels": "The same sum, on ωB97X-D3(BJ)'s orbitals in that basis, with their binding energies from PySCF's G₀W₀ (density-fitted, by analytic continuation), and with no level moved. Each estimates a band of the photoelectron spectrum, without spin–orbit coupling, though beyond about 20 eV a real band often breaks up into satellites. Levels that DFT puts deeper than 40 eV only keep DFT's energies, and are marked so. A level's make-up is Löwdin's, in the free atoms' orbitals.", "dipole_and_polarisability": "ωB97M-V without its VV10 term, in PySCF, with all electrons in x2c-TZVPPall and diffuse functions. The polarisability is the electronic part alone, from the dipole in small static fields."}, "checks_against_measurements": ["On 1 measured peak cross section of a transition metal's compound, BEB on Hartree–Fock's levels is off by 0.30 Å² (2.0%), but that is too few to judge. BEB on G₀W₀'s levels is off by 9.7%.", "The rates, and the cross sections away from the peak, aren't checked.", "On 23 measured first photoelectron bands of transition metals' compounds (mostly closed shells), G₀W₀ is off by a mean of 0.25 eV (2.6%) and at most 0.7 eV, which passes the limit of 5% that was set beforehand. Their deeper levels aren't checked.", "On 16 measured polarisabilities (of hydrides, halides, three metallocenes and OsO4), ωB97M-V is off by a mean of 0.31 Å³ (3.6%), which passes the limit of 6% that was set beforehand, as do its trends. It had no case like this one, so this counts as unchecked."], "vertical_ionisation_energy_eV": {"ωB97M-V": 14.13, "PBE0-D3(BJ)": 13.69, "r²SCAN-D4": 13.18, "B2GP-PLYP-D3(BJ)": 14.09, "CCSD(T)": 14.27}, "Hartree–Fock_orbitals_[binding_eV,kinetic_eV,electrons]": [[16.3, 57.5, 2, "moved to the ionisation energy"], [17.7, 85.4, 6], [18.4, 81.3, 6], [18.5, 56.4, 4], [19.2, 79.4, 10], [19.5, 82.8, 2], [22.9, 72.0, 2], [42.5, 79.0, 2], [42.8, 107.9, 8], [56.1, 66.4, 6], [86.2, 37.8, 2], [310.3, 436.2, 2], [563.4, 794.4, 2], [715.9, 1013.4, 8]], "BEB_cross_section_Å²": {"15 eV": 0.0345, "20 eV": 0.58, "30 eV": 3.29, "50 eV": 6.36, "70 eV": 7.78, "100 eV": 8.55, "200 eV": 8.07, "500 eV": 5.43, "1000 eV": 3.49}, "its_peak": {"eV": 121, "Å²": 8.65}, "BEB_rate_coefficient_for_Maxwellian_electrons_m³_per_s": {"kT = 2 eV": {"value": 1.1e-17, "with_the_methods'_highest_and_lowest_ionisation_energies": [1e-17, 1.6e-17]}, "kT = 3 eV": {"value": 2.3e-16, "with_the_methods'_highest_and_lowest_ionisation_energies": [2.2e-16, 2.7e-16]}, "kT = 5 eV": {"value": 3.2e-15, "with_the_methods'_highest_and_lowest_ionisation_energies": [3.2e-15, 3.5e-15]}, "kT = 10 eV": {"value": 3.1e-14, "with_the_methods'_highest_and_lowest_ionisation_energies": [3e-14, 3.2e-14]}}, "on_G₀W₀'s_levels": {"G₀W₀_levels_[binding_eV,kinetic_eV,electrons,make-up]": [[14.5, 67.8, 2, "44% F 2p, 31% C 2s"], [15.2, 87.9, 6, "99% F 2p"], [15.7, 84.8, 4, "97% F 2p"], [16.1, 81.7, 2, "87% F 2p"], [16.6, 80.8, 10, "79% F 2p"], [16.9, 79.1, 2, "68% F 2p"], [17.9, 56.0, 4, "68% O 2p, 26% C 2p"], [20.7, 72.7, 2, "62% O 2p, 21% O 2s"], [36.4, 109.6, 8, "90% F 2s"], [36.7, 80.2, 2, "58% O 2s"], [47.8, 65.1, 6, "94% Ti 3p", "DFT's"], [72.9, 37.1, 2, "97% Ti 3s", "DFT's"], [283.7, 435.4, 2, "99% C 1s", "DFT's"], [526.7, 793.7, 2, "100% O 1s", "DFT's"], [674.2, 1012.9, 8, "100% F 1s", "DFT's"]], "BEB_cross_section_Å²": {"15 eV": 0.0158, "20 eV": 1.43, "30 eV": 4.65, "50 eV": 8.11, "70 eV": 9.66, "100 eV": 10.4, "200 eV": 9.59, "500 eV": 6.36, "1000 eV": 4.06}, "its_peak": {"eV": 114, "Å²": 10.5}, "BEB_rate_coefficient_for_Maxwellian_electrons_m³_per_s": {"kT = 2 eV": 2.4e-17, "kT = 3 eV": 4.4e-16, "kT = 5 eV": 5.3e-15, "kT = 10 eV": 4.3e-14}, "agreement": "Its first level, at 14.52 eV, is 3% above ωB97M-V's vertical ionisation energy. Its peak is 21% above that on Hartree–Fock's levels, and its rate at kT = 3 eV is 95% above theirs."}, "in_ωB97M-V": {"dipole_moment_D": 1.76, "mean_polarisability_Å³": 6.85}, "atoms_in_ωB97X-D3(BJ)_Å": "Ti 0.000 0.000 0.000; F -1.058 -1.388 -0.172; F 1.708 -0.393 0.048; F -0.187 0.849 -1.510; F -0.512 1.170 1.203; C 0.273 -1.348 2.388; O 0.368 -1.897 3.361", "run_times": ["ωB97X-D3(BJ) relaxations of a neutral species, with its vibrations, and its single points in four functionals and with spin–orbit coupling, and its ions at that structure, its Hartree–Fock orbitals and its dipole in small fields, in PySCF (7 atoms): 546 s on 8 vCPUs (Intel Xeon).", "ωB97X-D3(BJ) single points of a neutral and its cation, with the neutral's Hartree–Fock orbitals and G0W0 levels, in PySCF (7 atoms): 122 s on 4 vCPUs (Intel Xeon)."]}